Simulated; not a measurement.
{"formula": "K2InMoF6", "space_group": "Pmmn", "property": "effective masses", "method": {"name": "r²SCAN+U without spin–orbit coupling or phonons, as the bare bands' conductivity masses, averaged over each edge's carriers at 300 K", "program": "The DFT code and BoltzTraP2 26.3.1"}, "notes": ["The layers lie in the ab plane.", "A carrier's mass is the harmonic mean over directions.", "The distance to the next band is the least at one k-point, among the states within 0.1 eV of the edge.", "A density-of-states mass is that of one band with both spins which would hold as many carriers.", "Spin–orbit coupling on its heavy atoms can change the masses markedly.", "The moments are held in their order, which a real crystal may have lost at 300 K. Another order, even of nearly the same energy, can halve or double a heavy mass.", "Values are capped at 50 mₑ. A heavier mass is only rough, and the interpolation's noise can make it far too light.", "These masses can depend strongly on the U, and with the same U two codes differed by a quarter in one of our tests. Real carriers in such a crystal may hop as small polarons, which are left out.", "Coordinates of k are in the reciprocal axes of the conventional cell.", "The remaining notes are on the crystal's structure and ground state.", "The gap in r²SCAN+U may be too narrow, but a U on Mo or W can also open a gap in a crystal that is really a metal.", "r²SCAN+U can choose the wrong magnetic order, or give one to a crystal that really has none."], "caution": "Some of these results are doubtful; see the notes after them.", "structure": {"origin_choice": 2, "cell": {"a": 6.114, "b": 8.791, "c": 7.527}, "sites": [["K", "4e", 0.25, 0.0347, 0.1979], ["In", "2a", 0.25, 0.25, 0.7258], ["Mo", "2b", 0.25, 0.75, 0.845], ["F", "4e", 0.25, 0.5146, 0.8522], ["F", "4f", -0.0011, 0.25, 0.3322], ["F", "4f", 0.5082, 0.25, 0.9561]], "relaxed_in": "r²SCAN+U (U = 2.7 eV on Mo)", "starting_structure": "a calculated one from the Alexandria database"}, "values": {"electron_mass_mₑ": 1.4, "electron_masses_by_direction_mₑ": {"along a": 0.71, "along c": 1.7, "along b": 9.1}, "electron_mass_within_layers_mₑ": 1.3, "electron_density_of_states_mass_mₑ": 2.8, "effective_density_of_conduction_states_at_300_K_per_cm3": 1.2e+20, "conduction_bottom_at": "zone-boundary point k = (0.5, 0.5, 0)", "distance_to_the_next_conduction_band_of_its_spin_eV": 0.0, "distance_to_the_conduction_bottom_of_the_other_spin_eV": 0.0, "hole_mass_mₑ": 7.9, "hole_masses_by_direction_mₑ": {"along b": 3.1, "along a": 24, "along c": "over 50"}, "hole_mass_within_layers_mₑ": 5.5, "hole_density_of_states_mass_mₑ": 8.3, "effective_density_of_valence_states_at_300_K_per_cm3": 6e+20, "valence_top_at": "zone-boundary point k = (0, 0.5, 0.5)", "distance_to_the_next_valence_band_of_its_spin_eV": 0.0, "distance_to_the_valence_top_of_the_other_spin_eV": 0.48}, "ground_state": {"method": "r²SCAN+U", "program": "dft", "energy_above_hull_meV_per_atom": 82, "magnetic_order": "ferromagnetic", "kind_of_order_is_decided_in_this_method": false}, "notes_on_the_results": {"notes": ["Two bands of one spin meet at the conduction bottom, to within 5 meV.", "Holes, whose edge lies at the zone-boundary point k = (0, 0.5, 0.5): 3.13 mₑ along b, 24.0 along a and 53 along c, with a harmonic mean of 7.88. Within the layers the mass runs from 3.13 mₑ along b to 24.0 along a, with a harmonic mean of 5.53. Their density-of-states mass, that of one band with both spins which would hold as many carriers as all their valleys do, is 8.34 mₑ. Two bands of one spin meet at the edge, to within 5 meV. The other spin's edge lies about 0.48 eV lower.", "HSE06 puts the valence top at zone-boundary point k = (0.5, 0.5, 0.5), so the holes' masses may differ from these.", "The remaining notes are on the crystal's structure and ground state.", "The lowest calculated mixture of competing phases rests on the fitted energy of Mo, with which that metal's compounds are usually off by 0.1 eV for each of its atoms, and seldom by over 0.3. Alloys and other metal-rich compounds of Mo are left out in r²SCAN+U, and one of them might lower the mixture.", "The magnetic order is undecided, since the lowest states are too close to rank with confidence."], "on_the_method": {"known_error": "We have no test on magnets or on bands as narrow as its holes', whose masses depend strongly on the functional and the U, and whose real carriers often hop as small polarons."}}, "run_times": {"this_property": ["r²SCAN+U single point with band energies, 6 runs (20 atoms, 120 k-points, spin-polarised): from 27 s (bands at 30 k-points) to 2.8 min (bands at 320 k-points) on 16 vCPUs (Intel Xeon), summing to 7.7 min.", "BoltzTraP2, band interpolation and Boltzmann transport (20 atoms, 12 bands, 584 irreducible k-points): 13 s on 4 vCPUs (AMD EPYC).", "Together these used 2.1 vCPU-hours."]}}